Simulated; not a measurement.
{"formula": "Ba4CaTe5", "space_group": "R-3m", "property": "lattice thermal conductivity", "of": {"temperature_K": 600}, "method": {"name": "the phonons' Boltzmann equation with three-phonon, four-phonon and isotope scattering, and wave-like tunnelling between branches, on forces from r²SCAN+rVV10", "program": "The DFT code, phono3py 4.13 and FourPhonon 1.3, with our own scripts for the force constants", "known_error": "In our test of r²SCAN near 300 K on 44 crystals that are bonded in three dimensions, it lay typically 13% above single crystals' measured values and 50% above polycrystals', and one in ten was off by a factor of 2."}, "notes": ["Ba and Ca are ordered here on sites with like surroundings, over which a real sample may mix them at random. The conductivity is the ordered model's. Scattering by disorder is left out, so the disordered alloy's may be several times lower, above all where it mixes unlike masses.", "The conductivity is a mean over directions, for the perfect lattice as it is at 0 K, whether or not that survives to this temperature.", "The force constants were fitted to the forces in 96 randomly displaced supercells, with Born charges found by perturbation theory with r²SCAN.", "The strongest bonds set the cubic forces' share, which says little of a loosely held atom.", "The carriers' medians are weighted by the heat that each mode carries, and that of the free path needn't be the product of the other two. These medians follow whichever modes still carry the heat, so more scattering can raise them.", "Branches are counted from the lowest at each wavevector.", "The phonons' mesh has 867 wavevectors, and a listed mode's share of the heat is that of all its equivalent wavevectors together. The modes nearest Γ also stand for the longer waves that the mesh misses, so their shares, and those of the lowest frequencies, depend on the mesh. The four-phonon rates are sampled at random, so the lifetime and share of a mode that is scattered mostly that way can be far off.", "Tunnelling between branches is in the conductivity, and is left out of the shares of the heat and of the medians.", "An element's sites are numbered in the order in which the structure lists them.", "Wavevectors q are in the reciprocal axes of the conventional cell.", "The values leave out spin–orbit coupling.", "The remaining notes are on the crystal's structure and ground state.", "The gap in r²SCAN+rVV10 is typically 20 to 30% too narrow, by our tests.", "With spin–orbit coupling a gap in r²SCAN+rVV10 is usually too narrow, so it needn't be nearer the real one than the gap without."], "values": {"conductivity_W_per_m_K": 1.8, "conductivity_by_axis_W_per_m_K": {"a": 1.8, "b": 1.8, "c": 1.9}, "isotopically_pure_conductivity_W_per_m_K": 1.8, "conductivity_in_100_nm_grains_W_per_m_K": 1.5, "conductivity_by_axis_within_one_100_nm_grain_W_per_m_K": {"a": 1.6, "b": 1.6, "c": 1.5}, "frequency_below_which_heat_is_carried_in_100_nm_grains_cm-1": {"50%": 50, "90%": 86}, "percent_of_heat_by_the_lowest_three_branches_in_100_nm_grains": 37, "lattice_thermal_diffusivity_mm2_per_s": 1.8, "isochoric_heat_capacity_MJ_per_m3_K": 1.01, "heat_carriers": {"median_free_path_nm": 11, "median_speed_km_per_s": 1.5, "median_lifetime_ps": 6.6, "percent_of_heat_capacity_that_carries_half_the_heat": 5.5}, "frequency_below_which_heat_is_carried_cm-1": {"50%": 46, "90%": 84}, "percent_of_heat_by_frequency_cm-1": {"0 to 20": 16, "20 to 30": 11, "30 to 40": 13, "40 to 50": 17, "50 to 60": 14, "60 to 70": 9, "70 to 80": 7, "80 to 90": 7, "90 to 100": 3, "over 100": 3}, "percent_of_heat_by_branch": {"1": 17, "2": 13, "3": 13, "4": 8, "5": 7, "6": 7, "7 to 30": 34}, "modes_that_carry_the_most_heat": [{"branch": 3, "at": "q = (0, 0, 1)", "equivalent_wavevectors": 2, "frequency_cm-1": 18, "speed_km_per_s": 3.2, "lifetime_ps": 68, "percent_of_heat": 2.4}, {"branch": 1, "at": "q = (0, 1/17, 1)", "equivalent_wavevectors": 6, "frequency_cm-1": 12, "speed_km_per_s": 1.6, "lifetime_ps": 110, "percent_of_heat": 2.1}, {"branch": 1, "at": "q = (1/17, 1/17, 0)", "equivalent_wavevectors": 6, "frequency_cm-1": 13, "speed_km_per_s": 1.6, "lifetime_ps": 130, "percent_of_heat": 1.8}, {"branch": 3, "at": "q = (1/17, 0, 0)", "equivalent_wavevectors": 6, "frequency_cm-1": 16, "speed_km_per_s": 3.7, "lifetime_ps": 15, "percent_of_heat": 1.4}, {"branch": 2, "at": "q = (1/17, 0, 1)", "equivalent_wavevectors": 6, "frequency_cm-1": 13, "speed_km_per_s": 2.0, "lifetime_ps": 46, "percent_of_heat": 1.4}, {"branch": 3, "at": "q = (1/17, 1/17, 1)", "equivalent_wavevectors": 12, "frequency_cm-1": 21, "speed_km_per_s": 1.5, "lifetime_ps": 53, "percent_of_heat": 1.2}, {"branch": 2, "at": "q = (1/17, 0, 0)", "equivalent_wavevectors": 6, "frequency_cm-1": 10, "speed_km_per_s": 2.5, "lifetime_ps": 24, "percent_of_heat": 1.1}, {"branch": 2, "at": "q = (2/17, 0, 1)", "equivalent_wavevectors": 6, "frequency_cm-1": 17, "speed_km_per_s": 1.5, "lifetime_ps": 83, "percent_of_heat": 1.0}], "heat_capacity_weighted_anharmonic_linewidth_percent_of_frequency": 3.2, "that_linewidth_without_four_phonon_scattering_percent": 1.8, "cubic_forces_at_classical_thermal_displacements_percent_of_harmonic": 30, "four_phonon_percent_of_heat_carrying_phonons_scattering": 20, "tunnelling_percent_of_conductivity": 12}, "structure": {"cell": {"a": 4.863, "c": 59.753}, "sites": [["Ba", "6c", 0, 0, 0.2012], ["Ba", "6c", 0, 0, 0.3963], ["Ca", "3a", 0, 0, 0], ["Te", "3b", 0, 0, 0.5], ["Te", "6c", 0, 0, 0.0975], ["Te", "6c", 0, 0, 0.3051]], "relaxed_in": "r²SCAN+rVV10", "starting_structure": "a calculated one from the Alexandria database"}, "ground_state": {"method": "r²SCAN+rVV10", "program": "dft", "energy_above_hull_meV_per_atom": 18, "magnetic_order": "none"}, "notes_on_the_results": {"notes": ["The conductivity would be 30% higher without four-phonon scattering, and 2% lower in the relaxation-time approximation.", "Our own correction for the longest sound waves, which phono3py's mesh samples poorly, gives 5% of the conductivity.", "The grains' walls are taken to scatter every phonon. The conductivity in grains includes 0.22 W/(m K) of tunnelling, which was calculated again with the walls' scattering added to the modes' widths. The values by axis within one grain include tunnelling.", "Tunnelling isn't calculated again for the mean values without four-phonon scattering and with one isotope of each element, but is held at 0.22 W/(m K).", "By the fitted force constants, the lowest optical mode at Γ is 37 cm⁻¹, moving the atoms mostly perpendicular to c, with 55% of its kinetic energy on Ba (40% on Ba2 and 15% on Ba1) and 45% on Te (32% on Te2 and 13% on Te3); and the lowest mode of the waves that double the cell, at q = (0, 0, 3/2), is 19 cm⁻¹, moving the atoms mostly perpendicular to c, with 53% of its kinetic energy on Ba (38% on Ba1 and 15% on Ba2) and 47% on Te (25% on Te2 and 19% on Te1). Under 40 cm⁻¹ the fit can be off by tens of cm⁻¹, and can hide a weak instability. A mode can be low because its atoms are heavy, so these shares needn't show which atom is held most loosely.", "A separate calculation of its harmonic spectrum, by frozen waves, found no imaginary mode at its own wavevectors."]}, "run_times": {"this_property": ["Drawing of randomly displaced supercells: 1 s on 4 vCPUs (Intel Xeon).", "r²SCAN+rVV10 single point, 90 runs: from 10 s (40 atoms, 4 k-points) to 39 s (50 atoms, 12 k-points) on 16 vCPUs, summing to 23 min.", "r²SCAN+rVV10 single point, 10 runs (30 atoms, 4 k-points): 18 to 22 s each on 4 vCPUs (AMD EPYC), summing to 3.3 min.", "r²SCAN DFPT permittivity and Born charges with their ground state (10 atoms, 49 k-points, further k-points of its own for the field's response): 45 s on 16 vCPUs (AMD EPYC).", "phono3py and FourPhonon, phonon Boltzmann transport with three-phonon scattering and randomly sampled four-phonon processes, after a fit of force constants to given forces (10 atoms, 867 three-phonon q-points): 2.9 min on 16 vCPUs (AMD EPYC).", "Together these used 7.2 vCPU-hours."]}}